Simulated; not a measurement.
{"formula": "Cs3ReO5", "space_group": "Cmcm", "property": "infrared spectrum", "method": {"name": "r²SCAN, from the harmonic vibrations at Γ and the Born charges", "program": "dft", "known_error": "In our tests of r²SCAN on 200 measured infrared and Raman lines of 41 crystals, half of the frequencies were within 1.6% and nine in ten within 7%, soft ones worst, but no intensity was compared with a measurement."}, "notes": ["By symmetry, the optical modes are 8Ag + 8B1g + 4B2g + 7B3g, seen in Raman spectra alone; 7B1u + 8B2u + 6B3u, seen in infrared spectra alone; and 3Au, seen in neither.", "Only a few kinds of bond are examined in naming a mode's motion, so it may also stretch others.", "The lines are at their harmonic, transverse frequencies. Stability away from Γ wasn't calculated. Intensities are areas, averaged over directions and for a mole of the formula as it's written. A relative one has the largest as 100, and is null where symmetry forbids the line. Brackets give the direction of the field that is absorbed. Only the main shares of the kinetic energy are given.", "The values leave out spin–orbit coupling.", "The remaining notes are on the crystal's structure and ground state.", "The gap in r²SCAN is typically 20 to 30% too narrow, by our tests."], "structure": {"cell": {"a": 9.739, "b": 8.764, "c": 9.137}, "sites": [["Cs", "4c", 0, 0.1986, 0.25], ["Cs", "8e", 0.2684, 0, 0], ["Re", "4c", 0, 0.7442, 0.25], ["O", "4c", 0, 0.5395, 0.25], ["O", "8f", 0, 0.1587, 0.5772], ["O", "8g", 0.1901, 0.7498, 0.25]], "relaxed_in": "r²SCAN", "starting_structure": "a calculated one from the Materials Cloud three-dimensional crystals database, as copied in the data set Massive Atomic Diversity"}, "values": {"infrared_active_lines": 21, "strongest_line_cm-1": 642, "its_intensity_km_per_mol": 1550, "total_intensity_km_per_mol": 4737, "highest_polar_longitudinal_frequency_cm-1": 877, "lines": [{"frequency_cm-1": 41, "symmetry": "B1u (∥ c)", "relative_intensity": 1, "raman_active": false, "kinetic_energy": "Cs 72%, O 24%"}, {"frequency_cm-1": 42, "symmetry": "B3g", "relative_intensity": null, "raman_active": true, "kinetic_energy": "Cs 54%, O 34%"}, {"frequency_cm-1": 46, "symmetry": "B1g", "relative_intensity": null, "raman_active": true, "kinetic_energy": "Cs 94%"}, {"frequency_cm-1": 47, "symmetry": "B1u (∥ c)", "relative_intensity": 0, "raman_active": false, "kinetic_energy": "O 62%, Cs 38%", "motion": "turns ReO₅ groups"}, {"frequency_cm-1": 47, "symmetry": "B2g", "relative_intensity": null, "raman_active": true, "kinetic_energy": "Cs 99%"}, {"frequency_cm-1": 49, "symmetry": "Ag", "relative_intensity": null, "raman_active": true, "kinetic_energy": "Cs 89%"}, {"frequency_cm-1": 57, "symmetry": "B2u (∥ b)", "relative_intensity": 1, "raman_active": false, "kinetic_energy": "Cs 81%"}, {"frequency_cm-1": 57, "symmetry": "B1g", "relative_intensity": null, "raman_active": true, "kinetic_energy": "Cs 58%, Re 30%"}, {"frequency_cm-1": 59, "symmetry": "Ag", "relative_intensity": null, "raman_active": true, "kinetic_energy": "Re 42%, Cs 41%, O 16%", "motion": "shifts ReO₅ groups"}, {"frequency_cm-1": 60, "symmetry": "B1g", "relative_intensity": null, "raman_active": true, "kinetic_energy": "Cs 72%, Re 16%"}, {"frequency_cm-1": 64, "symmetry": "Au", "relative_intensity": null, "raman_active": false, "kinetic_energy": "Cs 93%"}, {"frequency_cm-1": 69, "symmetry": "B2g", "relative_intensity": null, "raman_active": true, "kinetic_energy": "Cs 100%"}, {"frequency_cm-1": 72, "symmetry": "B2u (∥ b)", "relative_intensity": 3, "raman_active": false, "kinetic_energy": "Cs 72%, Re 18%"}, {"frequency_cm-1": 73, "symmetry": "B3g", "relative_intensity": null, "raman_active": true, "kinetic_energy": "Cs 94%"}, {"frequency_cm-1": 76, "symmetry": "B3u (∥ a)", "relative_intensity": 3, "raman_active": false, "kinetic_energy": "Cs 87%"}, {"frequency_cm-1": 78, "symmetry": "B1u (∥ c)", "relative_intensity": 2, "raman_active": false, "kinetic_energy": "Cs 80%"}, {"frequency_cm-1": 86, "symmetry": "B2u (∥ b)", "relative_intensity": 2, "raman_active": false, "kinetic_energy": "Cs 85%"}, {"frequency_cm-1": 87, "symmetry": "B3g", "relative_intensity": null, "raman_active": true, "kinetic_energy": "Re 61%, O 25%", "motion": "shifts ReO₅ groups"}, {"frequency_cm-1": 89, "symmetry": "B1u (∥ c)", "relative_intensity": 5, "raman_active": false, "kinetic_energy": "Cs 49%, O 27%, Re 24%"}, {"frequency_cm-1": 90, "symmetry": "B3u (∥ a)", "relative_intensity": 5, "raman_active": false, "kinetic_energy": "Cs 48%, Re 29%, O 23%"}, {"frequency_cm-1": 92, "symmetry": "B1g", "relative_intensity": null, "raman_active": true, "kinetic_energy": "Cs 70%, O 15%"}, {"frequency_cm-1": 93, "symmetry": "Ag", "relative_intensity": null, "raman_active": true, "kinetic_energy": "Cs 69%, Re 19%"}, {"frequency_cm-1": 97, "symmetry": "B3g", "relative_intensity": null, "raman_active": true, "kinetic_energy": "O 62%, Cs 37%", "motion": "turns ReO₅ groups"}, {"frequency_cm-1": 110, "symmetry": "B2g", "relative_intensity": null, "raman_active": true, "kinetic_energy": "O 99%", "motion": "turns ReO₅ groups"}, {"frequency_cm-1": 111, "symmetry": "B1g", "relative_intensity": null, "raman_active": true, "kinetic_energy": "O 90%", "motion": "turns ReO₅ groups"}, {"frequency_cm-1": 118, "symmetry": "B3u (∥ a)", "relative_intensity": 1, "raman_active": false, "kinetic_energy": "O 90%", "motion": "turns ReO₅ groups"}, {"frequency_cm-1": 130, "symmetry": "Au", "relative_intensity": null, "raman_active": false, "kinetic_energy": "O 93%", "motion": "turns ReO₅ groups"}, {"frequency_cm-1": 139, "symmetry": "Ag", "relative_intensity": null, "raman_active": true, "kinetic_energy": "O 99%", "motion": "bends ReO₅ groups"}, {"frequency_cm-1": 153, "symmetry": "B2u (∥ b)", "relative_intensity": 4, "raman_active": false, "kinetic_energy": "O 98%", "motion": "bends ReO₅ groups"}, {"frequency_cm-1": 196, "symmetry": "B1u (∥ c)", "relative_intensity": 4, "raman_active": false, "kinetic_energy": "O 99%", "motion": "bends ReO₅ groups"}, {"frequency_cm-1": 217, "symmetry": "B3g", "relative_intensity": null, "raman_active": true, "kinetic_energy": "O 99%", "motion": "bends ReO₅ groups"}, {"frequency_cm-1": 325, "symmetry": "B1u (∥ c)", "relative_intensity": 11, "raman_active": false, "kinetic_energy": "O 80%, Re 20%", "motion": "bends ReO₅ groups"}, {"frequency_cm-1": 329, "symmetry": "Ag", "relative_intensity": null, "raman_active": true, "kinetic_energy": "O 80%, Re 20%", "motion": "bends ReO₅ groups"}, {"frequency_cm-1": 330, "symmetry": "B2u (∥ b)", "relative_intensity": 10, "raman_active": false, "kinetic_energy": "O 79%, Re 21%", "motion": "bends ReO₅ groups"}, {"frequency_cm-1": 353, "symmetry": "B3g", "relative_intensity": null, "raman_active": true, "kinetic_energy": "O 85%", "motion": "bends ReO₅ groups"}, {"frequency_cm-1": 383, "symmetry": "B3u (∥ a)", "relative_intensity": 28, "raman_active": false, "kinetic_energy": "O 80%, Re 20%", "motion": "bends ReO₅ groups"}, {"frequency_cm-1": 385, "symmetry": "B1g", "relative_intensity": null, "raman_active": true, "kinetic_energy": "O 80%, Re 20%", "motion": "bends ReO₅ groups"}, {"frequency_cm-1": 436, "symmetry": "B1g", "relative_intensity": null, "raman_active": true, "kinetic_energy": "O 99%", "motion": "bends ReO₅ groups"}, {"frequency_cm-1": 447, "symmetry": "B3u (∥ a)", "relative_intensity": 1, "raman_active": false, "kinetic_energy": "O 99%", "motion": "bends ReO₅ groups"}, {"frequency_cm-1": 460, "symmetry": "B2g", "relative_intensity": null, "raman_active": true, "kinetic_energy": "O 100%", "motion": "bends ReO₅ groups"}, {"frequency_cm-1": 461, "symmetry": "Au", "relative_intensity": null, "raman_active": false, "kinetic_energy": "O 100%", "motion": "bends ReO₅ groups"}, {"frequency_cm-1": 638, "symmetry": "B1g", "relative_intensity": null, "raman_active": true, "kinetic_energy": "O 90%", "motion": "stretches Re–O antisymmetrically"}, {"frequency_cm-1": 642, "symmetry": "B3u (∥ a)", "relative_intensity": 100, "raman_active": false, "kinetic_energy": "O 90%", "motion": "stretches Re–O antisymmetrically"}, {"frequency_cm-1": 666, "symmetry": "Ag", "relative_intensity": null, "raman_active": true, "kinetic_energy": "O 100%", "motion": "stretches Re–O antisymmetrically"}, {"frequency_cm-1": 667, "symmetry": "B2u (∥ b)", "relative_intensity": 0, "raman_active": false, "kinetic_energy": "O 100%", "motion": "stretches Re–O antisymmetrically"}, {"frequency_cm-1": 751, "symmetry": "B1u (∥ c)", "relative_intensity": 68, "raman_active": false, "kinetic_energy": "O 89%", "motion": "stretches Re–O antisymmetrically"}, {"frequency_cm-1": 767, "symmetry": "Ag", "relative_intensity": null, "raman_active": true, "kinetic_energy": "O 90%", "motion": "stretches Re–O antisymmetrically"}, {"frequency_cm-1": 770, "symmetry": "B2u (∥ b)", "relative_intensity": 55, "raman_active": false, "kinetic_energy": "O 90%", "motion": "stretches Re–O antisymmetrically"}, {"frequency_cm-1": 792, "symmetry": "B3g", "relative_intensity": null, "raman_active": true, "kinetic_energy": "O 89%", "motion": "stretches Re–O antisymmetrically"}, {"frequency_cm-1": 877, "symmetry": "B2u (∥ b)", "relative_intensity": 0, "raman_active": false, "kinetic_energy": "O 100%", "motion": "stretches Re–O symmetrically"}, {"frequency_cm-1": 878, "symmetry": "Ag", "relative_intensity": null, "raman_active": true, "kinetic_energy": "O 100%", "motion": "stretches Re–O symmetrically"}]}, "ground_state": {"method": "r²SCAN", "program": "dft", "energy_above_hull_meV_per_atom": 0, "magnetic_order": "none"}, "notes_on_the_results": {"notes": ["The Born charges, as means over directions and each element's atoms, are 1.44 for Cs, 4.92 for Re and −1.85 for O. A line's dipole needn't follow from the mean Born charges, since their principal values run from 3.94 to 6.44 for Re and from −3.64 to −0.75 for O."]}, "run_times": {"this_property": ["r²SCAN DFPT Γ-point phonons, permittivity and Born charges with their ground state (18 atoms, 32 k-points, further k-points of its own for the field's response): 46 s on 16 vCPUs (AMD EPYC)."]}}